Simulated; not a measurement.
{"material": "amorphous SiO₂/largely crystalline HfO₂ with an oxide layer of 75% Nb and 25% Al", "family": "dipole layers between amorphous silica and largely crystalline hafnia", "design": {"dopant": "Nb", "codopant": "Al", "share": 25}, "added_cations_1e14_per_cm2": {"Al": 1.81, "Nb": 5.44}, "method": "Learned potentials made this structure. NEP89 quenched the two films, and PET-MAD relaxed them, and then, with every mass set to 25 u, melted the middle of the stack at 5000 K, held it at 3200 K for 4.5 ps, cooled it to 1400 K in 9 ps and then to 100 K, and relaxed it. r²SCAN at 500 eV (PAW, Γ point, dipole correction) then relaxed it for up to 12 steps, towards 0.12 eV/Å. Atoms tagged 0 stayed where the potentials put them, and those tagged 2 moved as one body. The undoped stacks' and crystalline oxides' values were calculated beforehand in the DFT code, with the same PAW files. A threshold shift is the vacuum step of a blank, which is the same stack with a layer of HfO₂, less this stack's.", "check_against_measurements": "This method missed its check: for six elements, differences between mean shifts were 0.32 V off, where 0.25 was allowed and predicting no change gives 0.44. That supports a large change's direction, and not its size. The other quantities are unchecked. Measured with Al alone, in other stacks: +40 mV for each 10¹⁴/cm² (Suarez-Segovia et al., IEEE Electron Device Letters), and +0.12 V for 0.56 nm of its oxide (Zheng et al., IEEE Transactions on Electron Devices, 2022). No measured shift was compared for Nb.", "limits": "There is no silicon channel, gate metal or fixed charge, and the layer was put at the interface by hand. The potentials have no explicit long-range electrostatics. PET-MAD's energies favour large dipoles more than r²SCAN's do, so it probably exaggerates differences between layers. The slab's free faces can set its gap. The melt's height is fixed by an assumed volume for each oxide, which the added thickness mostly repeats.", "note": "This is one small glass. Its step scatters from glass to glass by 0.6 to 1.2 V, depending on the layer, so only the mean of many is a prediction. A state's shares are as the DFT code divides it among the atoms, and another division would give other shares.", "zero_of_the_shifts": "The blank only adds HfO₂ to HfO₂, which should shift nothing, yet its vacuum step lies 0.26 ± 0.05 V from that of the stack with no layer, for an unknown cause. So the zero of these shifts is unsure by about that much, and those from the blank were mostly more negative than the measured ones. This layer's mean shift is negative from the blank and positive from the stack with no layer, so the calculation doesn't show which way it moves a threshold.", "threshold_shift_of_all_cells_V": {"mean": -0.023, "standard_error": 0.067, "cells": 127, "mean_from_the_stack_with_no_layer": 0.238}, "r2SCAN": {"vacuum_step_hafnia_less_silica_eV": -1.031, "slab_gap_eV": 2.903, "highest_filled_state_shares": {"Si": 0.0, "O": 0.95, "Hf": 0.04, "Nb": 0.0, "Al": 0.0}, "lowest_empty_state_shares": {"Si": 0.0, "O": 0.3, "Hf": 0.04, "Nb": 0.66, "Al": 0.0}, "threshold_shift_V": -0.217, "largest_force_left_eV_per_angstrom": 0.089, "dopants": {"Al": {"effective_coordination_number": 3.96, "oxygen_bond_angstrom": 1.769, "share_of_its_oxygens_on_Si": 0.38, "share_of_its_oxygens_on_Hf": 0.62}, "Nb": {"effective_coordination_number": 5.08, "oxygen_bond_angstrom": 1.943, "share_of_its_oxygens_on_Si": 0.19, "share_of_its_oxygens_on_Hf": 0.69}}, "Si_O_Si_bridges": 43, "oxygens_on_one_Si": 10, "O_O_bonds": 0}, "structure_from_the_learned_potentials": {"cell_angstrom": [10.5, 10.5, 29.0], "elements": "Si O O O O O O Si O Si O O Si O Si Si O O O O O O O Si O Si Si Si O Si O O Si O Si O O O Si Si O O O O O O Si Si O O O O O O Si Si O O O O O Si Si O O O O Si O Si O Si Hf O O Hf O O Hf Hf Hf O O Hf O O Hf O O O O O O Hf Hf O O Hf O O O O O O O O Hf O O Hf O O Hf Hf O O Hf O O O O O O Hf O Hf O O O Hf O O O Hf Hf Hf Hf O O O O O Hf Hf O O O O Nb O Nb O O O O Al Nb O O O O Nb Nb O Al O O Nb O O", "tags": "11101010101011101001100101010110001111101001011000011100110100110100000121111222111222112121221211121112111222122122121122212111121221212121222211111111111111111111111111", "positions_angstrom": [[7.356, 4.143, 11.535], [3.52, 9.8, 10.398], [0.629, 8.202, 15.941], [4.388, 4.452, 5.896], [1.904, 7.963, 11.644], [7.135, 4.186, 5.829], [0.203, 1.435, 12.326], [8.097, 5.47, 6.205], [10.16, 7.137, 12.903], [2.338, 1.19, 5.641], [6.624, 1.634, 9.527], [5.652, 2.505, 7.274], [5.909, 7.537, 9.409], [7.17, 6.53, 9.607], [5.273, 10.05, 15.602], [0.326, 8.301, 8.266], [8.145, 7.94, 11.65], [5.387, 7.601, 7.874], [7.51, 8.94, 6.807], [1.735, 4.557, 15.607], [0.838, 4.278, 12.615], [2.685, 3.723, 7.609], [7.8, 0.941, 7.398], [1.184, 1.363, 10.992], [9.202, 10.196, 5.252], [8.623, 6.761, 12.663], [0.176, 9.542, 5.583], [1.133, 7.764, 13.064], [9.549, 5.746, 5.504], [3.875, 0.892, 10.627], [5.869, 6.95, 15.839], [5.148, 8.707, 5.612], [6.307, 1.23, 8.046], [0.181, 9.492, 7.198], [2.061, 9.087, 10.476], [3.431, 5.352, 12.117], [9.482, 8.576, 9.355], [4.766, 6.964, 10.402], [7.365, 5.12, 8.891], [5.132, 10.328, 5.868], [5.891, 4.828, 11.669], [1.743, 5.409, 5.669], [5.978, 4.854, 8.11], [1.824, 6.677, 14.076], [0.517, 6.892, 7.476], [3.622, 1.754, 9.226], [4.837, 6.086, 11.796], [0.481, 6.482, 5.902], [0.49, 7.967, 5.116], [2.345, 2.781, 5.183], [3.814, 0.568, 5.323], [6.696, 8.932, 9.712], [1.701, 8.35, 9.095], [8.39, 5.196, 12.249], [2.765, 4.144, 6.038], [6.256, 7.944, 6.544], [7.812, 4.047, 9.979], [5.303, 0.887, 11.423], [8.501, 5.274, 7.78], [2.699, 1.494, 11.594], [6.557, 0.323, 5.206], [7.849, 10.387, 6.137], [6.881, 1.211, 11.059], [8.036, 0.022, 11.059], [1.267, 0.123, 5.011], [1.134, 2.281, 9.589], [5.297, 0.058, 7.494], [2.272, 2.344, 8.354], [1.971, 1.234, 7.224], [5.749, 4.013, 6.72], [7.004, 6.656, 5.925], [8.202, 8.983, 10.382], [9.974, 2.3, 23.554], [3.574, 9.296, 17.777], [7.349, 5.85, 18.194], [5.875, 5.694, 19.753], [4.638, 0.199, 19.785], [3.576, 4.049, 23.98], [2.134, 7.547, 22.458], [4.725, 5.797, 23.546], [7.718, 5.892, 16.016], [7.614, 1.402, 15.942], [9.77, 4.728, 19.604], [9.972, 5.799, 23.562], [5.974, 5.798, 21.961], [6.016, 0.547, 23.928], [5.985, 2.589, 16.365], [7.159, 4.075, 20.293], [8.825, 7.55, 23.989], [0.157, 2.181, 15.165], [8.828, 0.556, 23.988], [6.569, 2.491, 18.296], [8.826, 4.048, 23.984], [4.723, 9.294, 23.552], [8.654, 7.433, 18.754], [0.724, 9.292, 21.977], [2.984, 3.013, 14.058], [4.56, 7.517, 17.27], [8.024, 9.347, 18.665], [0.767, 4.051, 23.927], [1.668, 2.422, 17.938], [9.923, 7.279, 20.295], [9.508, 1.974, 19.594], [3.252, 9.296, 22.164], [10.454, 6.819, 18.004], [7.163, 7.437, 20.295], [8.094, 9.84, 16.559], [8.503, 2.3, 22.164], [0.768, 0.549, 23.927], [7.389, 7.549, 22.455], [1.945, 0.49, 20.264], [3.576, 7.547, 23.979], [9.975, 9.298, 23.564], [3.08, 4.078, 18.592], [8.502, 9.301, 22.177], [3.248, 5.798, 22.163], [2.306, 2.545, 15.811], [0.731, 2.298, 21.971], [4.485, 5.669, 18.221], [4.904, 7.91, 19.334], [0.722, 5.802, 21.975], [3.255, 2.296, 22.17], [6.017, 4.054, 23.927], [5.589, 2.006, 19.987], [3.577, 0.545, 23.983], [2.913, 9.344, 19.65], [6.447, 9.425, 14.632], [1.303, 9.673, 18.184], [7.341, 2.537, 11.935], [7.39, 0.55, 22.46], [2.146, 7.51, 20.216], [8.501, 5.8, 22.174], [6.016, 7.544, 23.923], [6.316, 9.377, 19.827], [7.387, 4.051, 22.455], [0.591, 1.021, 18.806], [4.723, 2.297, 23.559], [3.964, 3.083, 16.96], [5.977, 2.304, 21.976], [3.989, 9.054, 15.422], [0.766, 7.55, 23.936], [5.977, 9.293, 21.97], [2.138, 4.047, 22.454], [2.14, 0.546, 22.456], [1.672, 5.372, 18.038], [9.687, 0.598, 17.27], [7.094, 0.678, 20.384], [1.959, 4.415, 20.283], [2.118, 9.196, 16.404], [6.715, 4.228, 15.614], [8.606, 3.458, 19.054], [9.719, 5.679, 15.694], [8.98, 3.468, 17.22], [1.862, 0.43, 15.521], [6.04, 9.719, 17.067], [9.253, 2.022, 16.255], [0.782, 6.069, 19.795], [7.743, 6.898, 14.062], [5.199, 7.123, 12.961], [4.901, 1.101, 15.466], [9.298, 10.312, 14.675], [0.3, 0.511, 14.022], [0.88, 6.222, 16.325], [4.622, 3.824, 19.917], [6.147, 7.717, 14.234], [0.973, 10.301, 10.574], [2.722, 7.213, 16.637], [2.238, 4.715, 13.477], [8.341, 7.854, 16.662], [1.112, 9.337, 13.565]]}, "structure_after_r2SCAN": {"cell_angstrom": [10.5, 10.5, 29.0], "elements": "Si O O O O O O Si O Si O O Si O Si Si O O O O O O O Si O Si Si Si O Si O O Si O Si O O O Si Si O O O O O O Si Si O O O O O O Si Si O O O O O Si Si O O O O Si O Si O Si Hf O O Hf O O Hf Hf Hf O O Hf O O Hf O O O O O O Hf Hf O O Hf O O O O O O O O Hf O O Hf O O Hf Hf O O Hf O O O O O O Hf O Hf O O O Hf O O O Hf Hf Hf Hf O O O O O Hf Hf O O O O Nb O Nb O O O O Al Nb O O O O Nb Nb O Al O O Nb O O", "tags": "11101010101011101001100101010110001111101001011000011100110100110100000121111222111222112121221211121112111222122122121122212111121221212121222211111111111111111111111111", "positions_angstrom": [[7.434, 4.279, 11.565], [3.584, 9.878, 10.323], [0.826, 8.593, 15.83], [4.388, 4.452, 5.896], [2.048, 8.097, 11.622], [7.135, 4.186, 5.829], [0.224, 1.628, 12.223], [8.097, 5.47, 6.205], [10.269, 7.375, 12.762], [2.338, 1.19, 5.641], [6.63, 1.701, 9.513], [5.652, 2.505, 7.274], [5.967, 7.636, 9.382], [7.204, 6.604, 9.55], [5.49, 10.409, 15.453], [0.326, 8.301, 8.266], [8.162, 8.037, 11.573], [5.387, 7.601, 7.874], [7.51, 8.94, 6.807], [1.948, 4.861, 15.511], [0.912, 4.563, 12.542], [2.685, 3.723, 7.609], [7.8, 0.941, 7.398], [1.219, 1.431, 10.94], [9.202, 10.196, 5.252], [8.749, 6.912, 12.586], [0.176, 9.542, 5.583], [1.221, 8.023, 13.011], [9.549, 5.746, 5.504], [3.915, 0.96, 10.615], [6.11, 7.313, 15.776], [5.148, 8.707, 5.612], [6.307, 1.23, 8.046], [0.181, 9.492, 7.198], [2.128, 9.169, 10.41], [3.555, 5.618, 12.138], [9.515, 8.632, 9.342], [4.86, 7.137, 10.433], [7.36, 5.166, 8.883], [5.132, 10.328, 5.868], [6.006, 5.027, 11.743], [1.743, 5.409, 5.669], [5.978, 4.854, 8.11], [1.884, 6.957, 14.067], [0.517, 6.892, 7.476], [3.635, 1.805, 9.219], [4.978, 6.309, 11.839], [0.481, 6.482, 5.902], [0.49, 7.967, 5.116], [2.345, 2.781, 5.183], [3.814, 0.568, 5.323], [6.757, 9.038, 9.627], [1.718, 8.384, 9.07], [8.519, 5.326, 12.236], [2.765, 4.144, 6.038], [6.256, 7.944, 6.544], [7.832, 4.143, 10.004], [5.338, 0.975, 11.426], [8.501, 5.274, 7.78], [2.724, 1.531, 11.581], [6.557, 0.323, 5.206], [7.849, 10.387, 6.137], [6.912, 1.324, 11.053], [8.068, 0.128, 11.026], [1.267, 0.123, 5.011], [1.138, 2.34, 9.561], [5.297, 0.058, 7.494], [2.272, 2.344, 8.354], [1.971, 1.234, 7.224], [5.749, 4.013, 6.72], [7.004, 6.656, 5.925], [8.242, 9.096, 10.333], [10.192, 2.772, 23.38], [3.788, 9.733, 17.63], [7.595, 6.215, 18.082], [6.083, 6.127, 19.606], [4.858, 0.65, 19.604], [3.794, 4.52, 23.806], [2.351, 8.019, 22.284], [4.942, 6.269, 23.372], [7.943, 6.218, 15.937], [7.815, 1.771, 15.83], [9.986, 5.196, 19.421], [10.19, 6.271, 23.388], [6.192, 6.27, 21.787], [6.234, 1.019, 23.754], [6.186, 2.963, 16.22], [7.371, 4.518, 20.138], [9.042, 8.022, 23.815], [0.342, 2.489, 15.038], [9.045, 1.028, 23.814], [6.782, 2.956, 18.141], [9.043, 4.52, 23.81], [4.94, 9.766, 23.378], [8.886, 7.853, 18.629], [0.941, 9.764, 21.803], [3.088, 3.268, 13.908], [4.781, 7.958, 17.136], [8.273, 9.773, 18.523], [0.985, 4.522, 23.752], [1.854, 2.827, 17.805], [10.154, 7.756, 20.16], [9.678, 2.448, 19.41], [3.469, 9.768, 21.99], [10.7, 7.276, 17.876], [7.376, 7.888, 20.13], [8.319, 10.209, 16.427], [8.721, 2.772, 21.99], [0.985, 1.021, 23.753], [7.607, 8.021, 22.281], [2.176, 0.957, 20.111], [3.793, 8.019, 23.805], [10.192, 9.77, 23.39], [3.307, 4.512, 18.442], [8.72, 9.773, 22.003], [3.466, 6.27, 21.989], [2.521, 2.861, 15.708], [0.948, 2.77, 21.797], [4.689, 6.105, 18.092], [5.128, 8.356, 19.187], [0.94, 6.274, 21.801], [3.472, 2.768, 21.996], [6.234, 4.526, 23.753], [5.798, 2.452, 19.826], [3.794, 1.017, 23.809], [3.135, 9.806, 19.503], [6.668, 9.761, 14.5], [1.523, 10.113, 18.058], [7.36, 2.658, 11.936], [7.608, 1.022, 22.286], [2.375, 7.958, 20.042], [8.719, 6.272, 22.0], [6.233, 8.016, 23.749], [6.545, 9.832, 19.651], [7.605, 4.522, 22.281], [0.781, 1.456, 18.696], [4.94, 2.769, 23.385], [4.18, 3.442, 16.843], [6.194, 2.776, 21.802], [4.213, 9.404, 15.299], [0.984, 8.022, 23.762], [6.194, 9.765, 21.796], [2.356, 4.519, 22.28], [2.357, 1.018, 22.282], [1.891, 5.784, 17.881], [9.906, 1.003, 17.149], [7.306, 1.134, 20.205], [2.182, 4.874, 20.121], [2.314, 9.578, 16.295], [6.877, 4.604, 15.465], [8.798, 3.94, 18.871], [9.953, 6.052, 15.596], [9.152, 3.905, 17.02], [2.08, 0.768, 15.348], [6.248, 10.087, 16.931], [9.446, 2.409, 16.136], [1.011, 6.528, 19.634], [7.925, 7.143, 13.992], [5.367, 7.371, 12.965], [5.109, 1.457, 15.324], [9.451, 10.628, 14.575], [0.462, 0.808, 13.941], [1.112, 6.6, 16.191], [4.836, 4.269, 19.776], [6.37, 8.038, 14.158], [1.022, 10.367, 10.535], [2.933, 7.623, 16.522], [2.313, 4.974, 13.416], [8.549, 8.225, 16.538], [1.227, 9.6, 13.463]]}, "run_times": ["melt and quench of 2 cells with the learned potential PET-MAD, 64 runs (170 atoms): 2,141 to 6,332 s each on 4 vCPUs (AMD EPYC, Intel Xeon).", "r²SCAN relaxation, 128 runs (170 atoms): 119 to 1,205 s each on 16 vCPUs (AMD EPYC, Intel Xeon).", "HSE06 single point, 4 runs (170 atoms): 407 to 812 s each on 16 vCPUs (AMD EPYC)."]}